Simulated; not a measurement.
{"formula": "BaLa5In3", "space_group": "P-62m", "property": "electric field gradients and quadrupole couplings", "method": {"name": "r²SCAN", "program": "dft", "known_error": "In our tests on 74 crystals, none a known magnet or with a U, 83 quadrupole couplings lay typically 10% from the measured ones, but small ones can be far off, and in four salts with nearly degenerate d orbitals Fe's Mössbauer splittings were mostly 1.6 to 3 times too large."}, "notes": ["The gradients are for atoms at rest. Vzz is the tensor's principal value of largest size. A coupling is the size of eQVzz/h, for the isotope's tabulated quadrupole moment Q (Stone, IAEA, INDC(NDS)-0833, 2021). A site's number counts its element's sites in the structure's order.", "Spin–orbit coupling is left out, which can move the gradients at and beside In. In our tests it moved some heavy elements' by next to nothing, and Bi's in Bi₂Se₃ by over half.", "The gradients are those of the magnetic state, whose order, uneven filling of the orbitals or slight distortion can give a site a gradient or an asymmetry that the structure's symmetry forbids. Where it makes a site's atoms differ, the largest is given. An NQR line leaves out the hyperfine field of that order, which would split it."], "caution": "Some of these results are doubtful; see the notes after them.", "structure": {"cell": {"a": 9.929, "c": 7.222}, "sites": [["Ba", "2e", 0, 0, 0.249], ["La", "3f", 0.3432, 0, 0], ["La", "3g", 0.6735, 0, 0.5], ["La", "4h", "1/3", "2/3", 0.2728], ["In", "3f", 0.6674, 0, 0], ["In", "3g", 0.345, 0, 0.5]], "relaxed_in": "r²SCAN", "starting_structure": "a calculated one from the Alexandria database"}, "values": {"sites": {"Ba": {"Vzz_1e21_V_per_m2": 9.51, "asymmetry": 0.0, "isotope": "137Ba", "quadrupole_coupling_size_MHz": 54.2, "highest_NQR_line_MHz": 27.1}, "La1": {"Vzz_1e21_V_per_m2": -7.44, "asymmetry": 0.14, "isotope": "139La", "quadrupole_coupling_size_MHz": 37.0, "highest_NQR_line_MHz": 7.92}, "La2": {"Vzz_1e21_V_per_m2": 8.66, "asymmetry": 0.41, "isotope": "139La", "quadrupole_coupling_size_MHz": 43.1, "highest_NQR_line_MHz": 9.09}, "La3": {"Vzz_1e21_V_per_m2": 6.38, "asymmetry": 0.0, "isotope": "139La", "quadrupole_coupling_size_MHz": 31.8, "highest_NQR_line_MHz": 6.81}, "In1": {"Vzz_1e21_V_per_m2": 2.3, "asymmetry": 0.43, "Vzz_axis": "at right angles to c", "isotope": "115In", "quadrupole_coupling_size_MHz": 42.9, "highest_NQR_line_MHz": 7.04}, "In2": {"Vzz_1e21_V_per_m2": 2.8, "asymmetry": 0.46, "Vzz_axis": "along c (towards a neighbouring La)", "isotope": "115In", "quadrupole_coupling_size_MHz": 52.3, "highest_NQR_line_MHz": 8.57}}}, "ground_state": {"method": "r²SCAN", "program": "dft", "energy_above_hull_meV_per_atom": 25, "magnetic_order": "ferromagnetic"}, "notes_on_the_results": {"notes": ["By Löwdin's projections, In1's p orbital along the axis of Vzz holds 0.81 electrons, and the two across it 0.82 each on average; In2's p orbital along the axis of Vzz holds 0.82 electrons, and the two across it 0.80 each on average. These counts move charge from anions to cations, so they compare only between sites with like neighbours, and to about 0.03 electron. In our tests an imbalance of under 0.2 electron followed the gradient poorly.", "At Ba, La1, La2 and La3, a coarser mesh of k-points may change the gradient by up to a quarter, or by 0.04 × 10²¹ V/m² where it is small.", "The remaining notes are on the crystal's structure and ground state.", "The crystal's relaxation began in space group P6_3/mcm with 18 atoms in the primitive cell, and didn't keep that symmetry.", "DFT often gives a metal weak moments that the real one lacks, so this one's may not be real."]}, "run_times": {"this_property": ["r²SCAN single point with electric field gradients, 2 runs (36 atoms, spin-polarised): 3.1 min (108 k-points) and 4.0 min (75 k-points) on 16 vCPUs.", "r²SCAN single point (36 atoms, 100 k-points, spin-polarised): 4.3 min on 16 vCPUs (AMD EPYC).", "Together these used 3.1 vCPU-hours."]}}